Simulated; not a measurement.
{"material": "amorphous Al₅₁Ti₄₉ oxide", "nominal_atomic_percent": {"Al": 18.58, "O": 63.57, "Ti": 17.85}, "how_its_cells_were_made": "The learned potential PET-MAD-S 1.6 cooled 6 melts of about 97 atoms (starting temperature 3000 to 3700 K) at 66 to 82 K/ps, with its pressure corrected to DFT's, to 45% of their starting temperature, and then to 300 K in a few ps. VASP, in r²SCAN+rVV10 without spin, then relaxed each glass's atoms and volume at 0 K. Springs kept the hot anions from pairing. So fast a quench leaves more disorder than a real glass has, and the composition may really crystallise or unmix.", "cells": 6, "density": {"method": "The volume that VASP's r²SCAN+rVV10 gave after the learned potential's quench.", "known_error": "It was 4% from the measured density (root mean square) in 45 oxide glasses and dense films.", "g_per_cm3": 3.58}, "thermal_conductivity": {"method": "Calculated by the harmonic theory of Allen and Feldman, in r²SCAN+rVV10 without spin, by our plane-wave PAW DFT code. That relaxed each cell's atoms again at its volume, to 0.003 eV/Å, and found its force constants by perturbation theory, at 500 eV and Γ. They were interpolated to 4×4×4 wavevectors, with the long-ranged forces of the Born charges. A mode's diffusivity sums its couplings to the others by the heat flux, and we gave that sum's delta function a Gaussian's standard deviation of 1.4 meV, which is four spacings of the lower half of the modes. The modes have Bose–Einstein statistics, and the structure is frozen at every temperature. Anharmonicity, the long free paths of sound waves, any electrons' heat and a film's interfaces are left out.", "known_error": "It usually reads low, and it failed its check on films. For about 55 bulk oxide glasses at room temperature, it gave a median 0.8 of the measured value, and 0.65 to 1.1 for eight in ten. About a quarter of those were measured as diffusivities, which we multiplied by our own heat capacities. For 19 oxide and nitride films the median was 0.8 too, but that range was 0.5 to 1.6, and it predicted the changes between one laboratory's films no better than assuming none. In–Zn and In–Ga–Zn oxides read 0.45 to 0.75, and no oxide of Hf or Zr could be checked. Other temperatures are nearly unchecked, and the cold values can be much lower still, as Si₃N₄'s was at 100 K.", "numerical_tests": "In tests on three to fourteen oxide cells each, other k-points, a higher cutoff or HSE06 moved the value at 300 K by under 2%. Twice the atoms moved Al₂O₃'s by 2%, and SiO₂'s by −1 ± 8%. VASP's force constants, with our own sum, agreed within 3% in two cells.", "cautions": ["Some of these results are doubtful; see the notes after them."], "at_300_k_w_per_m_k": 1.34, "its_standard_error_over_the_cells": 0.03, "by_cell_at_300_k_w_per_m_k": {"1": 1.38, "2": 1.22, "3": 1.41, "4": 1.34, "5": 1.26, "6": 1.42}, "thermal_diffusivity_at_300_k_mm2_per_s": 0.518, "by_temperature_w_per_m_k": {"100 K": 0.539, "150 K": 0.833, "200 K": 1.06, "250 K": 1.22, "300 K": 1.34, "400 K": 1.49, "500 K": 1.57, "600 K": 1.62}, "notes_on_the_results": {"cautions": ["In cell 4, the Bragg reflections are near or over our limit for a glass, so there may be some crystalline order.", "In cell 4, some interpolated modes away from Γ are imaginary, and are left out.", "In cells 5 and 6, halving or doubling the Gaussian changes the value at 100 K by 10 to 11%."]}}, "minimum_thermal_conductivity": {"method": "Cahill and Pohl's formula, for comparison, with the speeds of sound from Voigt's averages of VASP's r²SCAN+rVV10 elastic constants. For those a learned potential proposed how the ions follow a strain.", "known_error": "For about 75 oxides and nitrides, the value at 300 K was a median 1.0 times the measured one, and 0.7 to 1.6 for eight in ten. Such cells' Young's moduli average about a fifth under the measured ones, so the speeds are probably a tenth low.", "longitudinal_and_transverse_speeds_km_per_s": [7.37, 3.94], "at_300_k_w_per_m_k": 1.3, "at_high_temperature_w_per_m_k": 1.7}, "thermodynamics": {"method": "Our harmonic sums over the same r²SCAN+rVV10 modes of our DFT code, at constant volume.", "known_error": "They weren't checked against measurements. They leave out anharmonicity, expansion, the glass transition and the configurational entropy.", "heat_capacity_j_per_g_k": {"100 K": 0.224, "150 K": 0.387, "200 K": 0.525, "250 K": 0.635, "300 K": 0.719, "400 K": 0.831, "500 K": 0.898, "600 K": 0.939}, "vibrational_entropy_at_300_k_j_per_k_and_mole_of_atoms": 14.8, "zero_point_energy_mev_per_atom": 82.9}, "vibrations": {"method": "Our sums over the same harmonic r²SCAN+rVV10 modes and Allen–Feldman diffusivities of our DFT code, with the cells pooled. A participation ratio is 1 where all atoms share a mode's energy equally.", "known_error": "They weren't checked against measurements. In four cells of various glasses, VASP's wavenumbers agreed within about 5 cm⁻¹ (root mean square). So small a cell describes the lowest band poorly, and overstates a localised mode's participation ratio.", "columns": ["per cent of the modes", "their mean diffusivity in mm²/s", "per cent of the conductivity at 300 K", "their mean participation ratio at Γ", "per cent of the infrared intensity at Γ, by the Born charges of every cell"], "by_wavenumber_per_cm": {"0 to 100": [3.0, 1.131, 9.6, 0.33, 0.5], "100 to 200": [12.5, 0.676, 22.8, 0.44, 3.0], "200 to 300": [16.2, 0.567, 23.0, 0.48, 8.8], "300 to 400": [15.5, 0.502, 17.5, 0.49, 15.2], "400 to 500": [14.0, 0.433, 11.8, 0.46, 20.0], "500 to 600": [12.1, 0.357, 7.1, 0.42, 19.2], "600 to 700": [10.1, 0.299, 4.1, 0.36, 15.9], "700 to 800": [8.0, 0.284, 2.4, 0.28, 9.5], "800 to 900": [6.0, 0.286, 1.4, 0.21, 5.5], "900 to 1000": [2.5, 0.228, 0.4, 0.09, 2.3], "1000 to 1100": [0.1, 0.058, 0.0, 0.02, 0.1]}}, "dielectric_response": {"method": "Perturbation theory in r²SCAN+rVV10 by our DFT code, on a shifted 2×2×2 mesh, with the ions' part from the harmonic modes at Γ. One soft mode can dominate that part in a cell, so these are medians over every cell.", "known_error": "These weren't themselves checked against measurements. In 356 oxide cells both constants were a median 2% above those of a method in VASP, whose static constant erred by about 25% against measured oxides. That one was 1.6 to 1.8 times too high for five of nine films with much La or Zr, and only 0.4 to 0.6 of the four highest measured constants, those of Nb₂O₅, SrTa₂O₆, LaLuO₃ and a bismuth borate.", "electronic_dielectric_constant": 4.24, "static_dielectric_constant": 17.7, "mean_born_charges_e": {"Al": 3.11, "O": -2.24, "Ti": 4.69}}, "run_times": ["r²SCAN+rVV10 relaxation, perturbation theory with a field and Allen–Feldman sums in our DFT code, 6 runs (96 to 99 atoms): 335 to 398 s each on 16 vCPUs (AMD EPYC)."]}